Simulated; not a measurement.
{"formula": "Hf5N2", "space_group": "C2/c", "property": "plasma frequency and Fermi velocity", "method": {"name": "r²SCAN", "program": "The DFT code and BoltzTraP2 26.3.1", "known_error": "In our tests on 28 metals, its plasma frequencies missed the measured ones by 13% in the median and were mostly too high, most of all in the magnets Fe and FeSn, at 1.7 and 2.6 times the measured."}, "notes": ["BoltzTraP2 interpolated the bands from 704 irreducible k-points. The sums over the Fermi surface are at 300 K, without spin–orbit coupling. The plasma frequency is Drude's, unscreened. All electrons are taken to have one mean free path λ, which isn't calculated. Correlations that make electrons heavier are left out."], "values": {"plasma_frequency_eV": 2.22, "rms_fermi_velocity_1e5_m_per_s": 2.31, "resistivity_times_mean_free_path_1e-16_ohm_m2": 25.0, "lowest_plasma_frequency_eV": 2.12, "highest_plasma_frequency_eV": 2.35, "resistivity_times_mean_free_path_along_best_axis_1e-16_ohm_m2": 22.1, "resistivity_times_mean_free_path_along_worst_axis_1e-16_ohm_m2": 27.3}, "structure": {"cell": {"a": 14.201, "b": 5.502, "c": 6.095, "beta": 104.47}, "sites": [["Hf", "4e", 0, 0.0885, 0.25], ["Hf", "8f", 0.1024, 0.4258, 0.9634], ["Hf", "8f", 0.2027, 0.0749, 0.6394], ["N", "8f", 0.1507, 0.2478, 0.3018]], "relaxed_in": "r²SCAN", "starting_structure": "a calculated one from the Alexandria database"}, "ground_state": {"method": "r²SCAN", "program": "dft", "energy_above_hull_meV_per_atom": 24, "magnetic_order": "none"}, "notes_on_the_results": {"notes": ["The plasma frequency is 2.35 eV normal to the bc plane, 2.19 along c and 2.12 along b, with a root mean square of 2.22. On their own k-mesh, these sums have 0.58 states per eV and atom at the Fermi level.", "The resistivity times λ is 22.1 × 10⁻¹⁶ Ω m² at 15° from [101], 26.3 at 26° from c and 27.3 along b, with a harmonic mean of 25.0."]}, "run_times": {"this_property": ["r²SCAN single point with band energies, 5 runs (14 atoms, 243 k-points): from 19 s (bands at 104 k-points) to 59 s (bands at 704 k-points) on 16 vCPUs (AMD EPYC), summing to 2.9 min.", "BoltzTraP2, band interpolation and Boltzmann transport, 3 runs (14 atoms, 7 bands): from 2 s (104 irreducible k-points) to 4 s (704 irreducible k-points) on 4 vCPUs (AMD EPYC), summing to 8 s.", "Together these used 47 vCPU-minutes."]}}